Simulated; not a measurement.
{"material": "amorphous Sn₃₉In₂₄Ga₂₁Zn₁₆ oxide", "nominal_atomic_percent": {"Ga": 8.03, "In": 9.18, "O": 61.76, "Sn": 14.91, "Zn": 6.12}, "how_its_cells_were_made": "The learned potential PET-MAD-S 1.6 cooled 6 melts of about 101 atoms (starting temperature 3300 to 3900 K) at 72 to 85 K/ps, with its pressure corrected to DFT's, to 45% of their starting temperature, and then to 300 K in a few ps. VASP, in r²SCAN+rVV10 without spin, then relaxed each glass's atoms and volume at 0 K. Springs kept the hot anions from pairing. So fast a quench leaves more disorder than a real glass has, and the composition may really crystallise or unmix.", "cell": "Number 1 of 6. One cell's values scatter about the glass's.", "atoms_in_the_cell": {"Ga": 8, "In": 10, "O": 63, "Sn": 15, "Zn": 6}, "structure": {"method": "A learned potential's quench, last relaxed in r²SCAN+rVV10 by our DFT code.", "cubic_cell_side_angstrom": 10.873, "positions_angstrom": {"Ga": [[3.47, 2.31, 6.0], [10.06, 7.09, 10.03], [9.96, 5.01, 4.72], [10.53, 10.04, 6.34], [0.93, 9.72, 10.67], [4.48, 2.83, 1.85], [6.46, 4.35, 10.56], [5.97, 1.26, 3.94]], "In": [[2.37, 0.08, 8.14], [4.4, 10.45, 1.05], [7.21, 4.43, 2.72], [3.91, 10.01, 5.43], [8.43, 7.29, 7.51], [4.31, 6.23, 2.73], [1.65, 3.57, 2.85], [9.59, 1.15, 1.85], [5.0, 6.16, 8.18], [5.41, 9.76, 8.75]], "O": [[6.35, 3.11, 8.85], [6.68, 5.96, 9.64], [8.78, 0.71, 6.69], [4.16, 4.04, 6.04], [9.86, 5.27, 9.34], [8.49, 8.07, 9.8], [5.47, 2.9, 0.31], [4.7, 1.14, 5.2], [10.29, 3.37, 5.61], [7.34, 2.85, 5.94], [0.77, 1.56, 2.42], [10.19, 2.32, 0.16], [2.19, 2.58, 4.55], [0.59, 7.85, 0.19], [6.27, 0.39, 7.47], [9.32, 5.67, 6.4], [0.23, 0.15, 7.8], [7.94, 10.79, 1.7], [7.51, 0.33, 4.46], [0.49, 5.14, 3.44], [3.46, 1.3, 1.95], [2.31, 0.55, 6.03], [7.87, 8.18, 1.43], [5.48, 10.76, 2.76], [1.05, 8.75, 6.1], [0.07, 7.86, 3.07], [8.69, 5.53, 3.56], [10.22, 10.32, 0.5], [4.39, 0.41, 9.94], [10.46, 7.55, 8.25], [1.28, 0.61, 10.03], [2.87, 2.78, 10.69], [5.75, 9.12, 5.03], [1.87, 6.26, 9.39], [0.94, 4.53, 0.75], [6.51, 6.07, 6.73], [8.91, 2.59, 3.2], [3.39, 6.93, 7.09], [3.39, 1.97, 7.87], [2.7, 6.61, 1.31], [7.95, 3.91, 0.73], [5.93, 2.82, 3.05], [10.52, 0.32, 4.76], [6.3, 9.49, 10.65], [5.87, 5.57, 4.05], [5.92, 5.58, 1.24], [5.24, 8.18, 1.92], [1.85, 8.92, 9.07], [2.61, 9.47, 0.68], [2.91, 6.74, 4.2], [1.15, 5.48, 6.73], [2.53, 9.89, 3.79], [9.25, 2.87, 8.3], [3.5, 4.25, 2.38], [3.84, 9.68, 7.45], [4.63, 7.64, 9.85], [0.83, 3.28, 8.71], [6.77, 8.61, 7.61], [9.03, 8.99, 6.31], [7.82, 8.18, 4.11], [9.76, 6.16, 0.96], [8.51, 0.54, 9.46], [4.07, 4.53, 9.23]], "Sn": [[7.53, 1.9, 7.82], [2.13, 4.35, 9.82], [1.54, 0.71, 4.17], [7.3, 10.0, 6.18], [4.5, 2.41, 9.45], [6.83, 9.33, 2.87], [2.75, 7.72, 10.52], [10.46, 4.38, 7.49], [8.99, 1.85, 5.05], [9.8, 4.27, 0.19], [6.34, 7.38, 0.27], [10.39, 1.41, 9.2], [0.74, 6.47, 1.84], [8.32, 9.84, 10.8], [1.47, 7.38, 7.56]], "Zn": [[1.91, 1.42, 0.77], [1.6, 8.18, 4.27], [9.06, 7.34, 2.89], [6.06, 4.36, 5.71], [6.4, 7.15, 5.08], [2.98, 5.52, 5.71]]}}, "density": {"method": "The volume that VASP's r²SCAN+rVV10 gave after the learned potential's quench.", "known_error": "It was 4% from the measured density (root mean square) in 45 oxide glasses and dense films.", "g_per_cm3": 6.31}, "thermal_conductivity": {"method": "Calculated by the harmonic theory of Allen and Feldman, in r²SCAN+rVV10 without spin, by our plane-wave PAW DFT code. That relaxed the cell's atoms again at its volume, to 0.003 eV/Å, and found its force constants by perturbation theory, at 500 eV and Γ. They were interpolated to 4×4×4 wavevectors, with the long-ranged forces of the Born charges. A mode's diffusivity sums its couplings to the others by the heat flux, and we gave that sum's delta function a Gaussian's standard deviation of 1 meV, which is four spacings of the lower half of the modes. The modes have Bose–Einstein statistics, and the structure is frozen at every temperature. Anharmonicity, the long free paths of sound waves, any electrons' heat and a film's interfaces are left out.", "known_error": "It usually reads low, and it failed its check on films. For about 55 bulk oxide glasses at room temperature, it gave a median 0.8 of the measured value, and 0.65 to 1.1 for eight in ten. About a quarter of those were measured as diffusivities, which we multiplied by our own heat capacities. For 19 oxide and nitride films the median was 0.8 too, but that range was 0.5 to 1.6, and it predicted the changes between one laboratory's films no better than assuming none. In–Zn and In–Ga–Zn oxides read 0.45 to 0.75, and no oxide of Hf or Zr could be checked. Other temperatures are nearly unchecked, and the cold values can be much lower still, as Si₃N₄'s was at 100 K.", "at_300_k_w_per_m_k": 0.787, "along_x_y_and_z_at_300_k_w_per_m_k": [0.772, 0.809, 0.78], "by_temperature_w_per_m_k": {"100 K": 0.429, "150 K": 0.569, "200 K": 0.668, "250 K": 0.738, "300 K": 0.787, "400 K": 0.847, "500 K": 0.88, "600 K": 0.899}}, "dielectric_response": {"method": "Perturbation theory in r²SCAN+rVV10 by our DFT code, on a shifted 2×2×2 mesh, with the ions' part from the harmonic modes at Γ. One soft mode can dominate that part in a cell.", "known_error": "These weren't themselves checked against measurements. In 356 oxide cells both constants were a median 2% above those of a method in VASP, whose static constant erred by about 25% against measured oxides. That one was 1.6 to 1.8 times too high for five of nine films with much La or Zr, and only 0.4 to 0.6 of the four highest measured constants, those of Nb₂O₅, SrTa₂O₆, LaLuO₃ and a bismuth borate.", "electronic_dielectric_constant": 4.23, "static_dielectric_constant": 13.6, "mean_born_charges_e": {"Ga": 3.04, "In": 3.36, "O": -2.07, "Sn": 3.98, "Zn": 2.17}}, "run_times": ["r²SCAN+rVV10 relaxation, perturbation theory with a field and Allen–Feldman sums in our DFT code (102 atoms): 642 s on 16 vCPUs (AMD EPYC)."]}